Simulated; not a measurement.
{"formula": "Ti2AuAl3", "space_group": "R-3m", "property": "Mössbauer parameters", "of": {"nucleus": "197Au"}, "method": {"name": "r²SCAN", "program": "dft", "known_error": "Those of linear gold(I) were 11 to 38% too small, and those of square-planar gold(III) up to 1.9 mm/s off, most of all where the measured one is near zero. These runs use the DFT code's usual PAW data, as the ground state did."}, "notes": ["The hyperfine field rests on the calculated magnetic order, leaves out its orbital and dipolar parts, which can be as large, and isn't given as a value. It has hardly been tested at this nucleus, and may be several times off.", "Spin–orbit coupling is left out, which can move the gradients at and beside Au. In our tests it moved some heavy elements' by next to nothing, and Bi's in Bi₂Se₃ by over half.", "The gradients are those of the magnetic state, whose order, uneven filling of the orbitals or slight distortion can give a site a gradient or an asymmetry that the structure's symmetry forbids.", "The line was fitted to shifts from −1.47 to +2.45 mm/s, so one outside that range may be further off.", "The remaining notes are on the crystal's structure and ground state.", "r²SCAN can give a metal moments that are too large, or that the real one lacks, and can choose the wrong order."], "caution": "The crystal's structure or ground state is in some doubt; see the notes after the results.", "structure": {"cell": {"a": 5.195, "c": 12.407}, "sites": [["Ti", "6c", 0, 0, 0.3786], ["Au", "3a", 0, 0, 0], ["Al", "9d", 0.5, 0, 0.5]], "relaxed_in": "r²SCAN", "starting_structure": "a guess, made by putting other elements into another crystal's structure, and relaxing or resizing it with learned potentials"}, "values": {"sites": {"Au": {"isomer_shift_mm_per_s": null, "quadrupole_splitting_mm_per_s": 0.75, "Vzz_1e21_V_per_m2": 7.03, "asymmetry": 0, "Vzz_axis": "along c", "contact_hyperfine_field_T": null}}}, "ground_state": {"method": "r²SCAN", "program": "dft", "energy_above_hull_meV_per_atom": 18, "magnetic_order": "ferromagnetic", "kind_of_order_is_decided_in_this_method": false}, "notes_on_the_results": {"notes": ["The parameters are for atoms at rest. Velocities are for the γ ray of 77.3 keV. The splitting has the sign of eQVzz, for the ground level's tabulated quadrupole moment Q of +547 mb (Stone, IAEA, INDC(NDS)-0833, 2021).", "At Au the isomer shift comes out as +4.55 mm/s.", "At Au the calculation gives a contact hyperfine field of −56.0 T, counted as positive along the crystal's net spin moment.", "By Löwdin's projections in the DFT code, Au's d orbitals hold 9.52 electrons, and dxy + dx²−y² − (dxz + dyz)/2 − dz² is +0.05, with z along the axis of Vzz. These counts move charge from anions to cations, so they compare only between sites with like neighbours, and to about 0.03 electron. A positive imbalance makes Vzz more positive, but uneven p orbitals, which aren't counted, often outweigh it.", "The isomer shift is against a source in Pt, from the density at the nucleus by a straight line that is fitted to the measured shifts of 12 sites. It misses those by nearly a fifth of their range, so the shift isn't given as a value.", "The remaining notes are on the crystal's structure and ground state.", "Another structure of this formula, one from Alexandria in space group P6_3/mmc, lies 18 meV per atom below the crystal.", "The magnetic order is undecided, since the lowest states are too close to rank with confidence."]}, "run_times": {"this_property": ["r²SCAN single point with electric field gradients (6 atoms, 16×16×16 k-mesh, spin-polarised): 77 s on 4 vCPUs (Intel Xeon).", "r²SCAN single point with electric field gradients on a coarser k-mesh as a check (6 atoms, 2,000 k-points, spin-polarised): 63 s on 4 vCPUs (Intel Xeon).", "r²SCAN single point (6 atoms, 1,024 k-points, spin-polarised): 36 s on 4 vCPUs (AMD EPYC).", "Together these used 12 vCPU-minutes."]}}